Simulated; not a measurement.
{"formula": "RbNpV2O8", "space_group": "C2/m", "property": "relaxed structure and formation energy", "method": {"name": "r²SCAN+U (U = 1 eV on Np and 1 eV on V)", "program": "dft", "known_error": "On 18 oxides and halides of Np and Pu in our tests, each left out of the fit of its elements' energies, it missed measured formation enthalpies by 0.04 eV per atom on average, but, partly against estimated enthalpies, it put some halides 0.05 to 0.27 too low."}, "notes": ["A learned potential took the relaxation's first steps, and DFT finished it. No distortion of lower symmetry was looked for, except any that an order of spins or orbitals brings, so the crystal may be unstable against one.", "The values with spin–orbit coupling rest on a further run, with no atom moved and the spins started along c. All the others leave it out.", "The hull is built from a list of measured and predicted phases of these elements, in the same method. Most of those were relaxed by a learned potential and then loosely by DFT, which in a few left the potential's cell as it was.", "The energies of the metals with a U, and of O₂, F₂ and Cl₂, each have a shift that is fitted to measured formation enthalpies.", "A label such as O1 counts that element's sites, in the structure's order.", "The formation energy is relative to bcc Rb, Np's fitted energy, V's fitted energy and O₂'s fitted energy.", "Our list of phases has no other structure of this formula, so none was compared.", "The moments on neptunium are the spins alone, without the orbital moment, which opposes the spin and is usually as large or larger. The real moments on neptunium, and their order, may be quite different, or they may vanish.", "Neptunium has no stable isotope, so this crystal is radioactive.", "The formation energy isn't corrected for spin–orbit coupling.", "In our tests on NpO₂ and PuO₂, the gap in r²SCAN+U was 0.9 to 1.4 eV too narrow (against the measured gaps in McCleskey et al., J. Appl. Phys. 113, 013515, 2013).", "r²SCAN+U can choose the wrong magnetic order, or give one to a crystal that really has none."], "caution": "Some of these results are doubtful; see the notes after them.", "values": {"formation_energy_eV_per_atom": -2.618, "energy_above_hull_meV_per_atom": 24, "band_gap_eV": 1.24, "gap_is_direct": true, "least_direct_gap_eV": 1.24, "density_g_per_cm3": 4.07, "volume_Å3_per_atom": 18.78, "magnetic_order": "ferromagnetic", "kind_of_order_is_decided_in_this_method": false, "net_moment_μB_per_formula_unit": 2.0, "band_gap_with_spin_orbit_eV": 1.22, "dimensions_of_bonding": 3, "is_polar": false, "nearest_neighbours_Å": {"V–O": 1.61, "Np–O": 2.03, "Rb–O": 3.0}, "neighbours": {"Rb": "10 O (4 at 3.00, 2 at 3.12 and 4 at 3.45 Å) [2 more O at 4.07 Å]", "Np": "6 O (2 at 2.03 and 4 at 2.18 Å) [NpO₆ octahedron, angles 87 to 93°]", "V": "4 O (1 at 1.61, 2 at 1.73 and 1 at 1.79 Å) [VO₄ tetrahedron, uneven bonds]", "O1": "1 V at 1.79 Å and 1 Np at 2.03 Å", "O2": "1 V at 1.61 Å and 3 Rb (1 at 3.12 and 2 at 3.45 Å)", "O3": "1 V at 1.73 Å, 1 Np at 2.18 Å and 1 Rb at 3.00 Å"}, "shortest_distances_of_other_pairs_Å": {"Np–V": 3.71, "Rb–V": 3.89}, "lowest_mixture_of_other_formulas": [{"formula": "Rb3V5O14", "space_group": "P31m", "share_of_atoms": 0.458, "formation_energy_eV_per_atom": -2.413, "structure_is_from": "the Materials Project"}, {"formula": "Np2O5", "space_group": "C2/c", "share_of_atoms": 0.292, "formation_energy_eV_per_atom": -3.232, "structure_is_from": "the Materials Project"}, {"formula": "RbV3O8", "space_group": "P2_1/m", "share_of_atoms": 0.25, "formation_energy_eV_per_atom": -2.376, "structure_is_from": "the Materials Project"}], "energy_above_that_mixture_meV_per_atom": 24}, "structure": {"cell": {"a": 9.335, "b": 5.87, "c": 8.239, "beta": 93.5}, "sites": [["Rb", "2a", 0, 0, 0], ["Np", "2c", 0, 0, 0.5], ["V", "4i", 0.3645, 0, 0.7205], ["O", "4i", 0.2099, 0, 0.5812], ["O", "4i", 0.3186, 0, 0.906], ["O", "8j", 0.038, 0.2558, 0.3149]], "relaxed_in": "r²SCAN+U (U = 1 eV on Np and 1 eV on V)", "before_relaxation": {"source": "a calculated one from the Alexandria database", "space_group": "C2/m", "cell": {"a": 9.692, "b": 5.918, "c": 8.302, "beta": 91.75}, "sites": [["Rb", "2a", 0, 0, 0], ["Np", "2c", 0, 0, 0.5], ["V", "4i", 0.3563, 0, 0.7162], ["O", "4i", 0.2046, 0, 0.5894], ["O", "4i", 0.3147, 0, 0.9071], ["O", "8j", 0.0464, 0.2515, 0.3239]]}}, "notes_on_the_results": {"notes": ["Through its 6 O, Np shares corners with 6 V. Through its 4 O, V shares corners with 3 Np. That count leaves out Rb.", "The magnetic order is undecided, since the lowest states are too close to rank with confidence.", "Occupations of the f and d shells' natural orbitals, out of 1 for each spin, with U = 1 eV on Np and 1 eV on V: Np, majority 0.99, 0.98, 0.33, 0.21, 0.18, 0.10, 0.09 and minority 0.21, 0.15 × 2, 0.09, 0.08, 0.05, 0.00; V, majority 0.38, 0.35, 0.33, 0.30, 0.28 and minority 0.38, 0.35, 0.34, 0.28, 0.27. These 5f orbitals are found without spin–orbit coupling, which would mix them, so the real states are combinations of them.", "The electrons with a U may settle in several states, and this is the lowest that a search found in this cell.", "The band gap is direct, at the zone-boundary point k = (0, 0, 0.5). Both edges of the gap belong to the majority spin. Here k is in the reciprocal axes of the conventional cell."]}, "run_times": {"relaxation_and_ground_state": ["The learned potential PET-OMat, first guess at the structure, which DFT may not use (12 atoms): 9 s on 4 vCPUs (AMD EPYC).", "r²SCAN+U single point, 9 runs (12 atoms): from 7 s (48 k-points, light settings) to 62 s (48 k-points, spin-polarised) on 4 vCPUs, summing to 5.8 min.", "r²SCAN+U single point, 9 runs (spin-polarised): from 27 s (24 atoms, 25 k-points, light settings) to 2.0 min (24 atoms, 98 k-points) on 16 vCPUs, summing to 6.9 min.", "r²SCAN+U search for the lowest filling of the orbitals, 2 runs (12 atoms, 16 k-points, spin-polarised, light settings): 11 to 35 s each on 4 vCPUs (AMD EPYC).", "r²SCAN+U relaxation (12 atoms, 75 k-points, spin-polarised, 16 steps): 1.8 min on 16 vCPUs (AMD EPYC).", "r²SCAN+U single point with band energies, 2 runs (12 atoms, 196 k-points, spin-polarised): 17 s (bands at 5 k-points) and 47 s (bands at 87 k-points) on 16 vCPUs.", "r²SCAN+U single point with band energies (12 atoms, 30 k-points, bands at 12 k-points, spin-polarised): 20 s on 4 vCPUs (AMD EPYC).", "r²SCAN+U+SOC single point with band energies (12 atoms, 30 k-points, bands at 12 k-points): 70 s on 16 vCPUs (Intel Xeon).", "Together these used 3.4 vCPU-hours."]}}